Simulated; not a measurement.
{"formula": "Cd5OS4", "space_group": "I-4m2", "property": "point defect", "of": {"defect": "S on O's site"}, "method": {"name": "DD-RSH-CAM supercell at one k-point, with the atoms held where r²SCAN left them after a search in PBEsol, and corrected for its size", "program": "VASP 6.6.1, with our DFT code for the band gap and the permittivities, our DFT code for the step to the valence-band top, and pydefect 0.10.1 for the correction", "known_error": "This sort of defect wasn't checked systematically, but donors' levels deeper than 0.1 eV were 0.4 eV from measured ones on average, and anion vacancies' 0.2 eV. Any check of this hybrid's levels against measurement, here or in the notes, used r²SCAN's step from the supercell's highest filled level to the valence-band top. None was repeated with the hybrid's own step, which is used here. That step is calculated in our DFT code, and is taken to be the same in VASP."}, "notes": ["Charges from +2 to −2 were calculated, in a supercell of 90 atoms whose images lie 12.3 Å apart. There, at one mean-value k-point, away from Γ, VASP relaxed 16 defect structures with PBEsol, and then, with r²SCAN, the best at each charge that the defect held. A relaxation stops, often at its first step in the second functional, once it is predicted to gain under 4 meV more in the first or 8 meV in the second, and that gain is counted. One that runs out of steps may have up to 50 meV left. The size correction (after Kumagai and Oba) uses a static permittivity of 9.7 to 10.2 by axis.", "An electron that might trap itself beside it wasn't sought. Only the nearest neighbours are listed, so longer bonds may be left out.", "The remaining notes are on the crystal's structure and ground state.", "The gap of an oxide of Zn, Cd, In or tetravalent Sn in r²SCAN is often half the real one."], "caution": "Some of these results are doubtful; see the notes after them.", "values": {"host_band_gap_eV": 2.27, "stable_charges": [2, 1, 0], "transition_levels": [{"charges": "+2/+1", "above_valence_band_eV": 0.05, "below_conduction_band_eV": 2.22}, {"charges": "+1/0", "above_valence_band_eV": 0.22, "below_conduction_band_eV": 2.05}]}, "structure": {"cell": {"a": 4.093, "c": 27.639}, "sites": [["Cd", "2a", 0, 0, 0], ["Cd", "4e", 0, 0, 0.2165], ["Cd", "4e", 0, 0, 0.3913], ["O", "2c", 0, 0.5, 0.25], ["S", "4f", 0, 0.5, 0.0543], ["S", "4f", 0, 0.5, 0.6627]], "relaxed_in": "r²SCAN", "starting_structure": "a calculated one, made by putting other elements into a structure from the Materials Project or the Crystallography Open Database and relaxing it with the learned potential PET-OMat"}, "ground_state": {"method": "r²SCAN", "program": "our DFT code", "energy_above_hull_meV_per_atom": 48, "magnetic_order": "none"}, "notes_on_the_results": {"notes": ["VASP then ran DD-RSH-CAM on three of the defect's structures and on the perfect cell, with the atoms held. Those are the states that were stable in r²SCAN or might become so, and the hybrid hasn't tested any other charge. The valence-band top is the perfect cell's highest level, moved by DD-RSH-CAM's own step from its k-point to the true top, and the gap of 2.3 eV is DD-RSH-CAM's by our DFT code. The step from the perfect cell's highest filled level to the valence-band top is 0.15 eV, by two DD-RSH-CAM runs in our DFT code on r²SCAN's structures: the perfect supercell at its one k-point, and the crystal's own cell on a k-mesh. Having only one k-point shifts that level, usually downwards through the exact exchange, and counting the step from it cancels that error. DD-RSH-CAM's share of exact exchange falls from 100% at short range to 18% at long range, which is the inverse of the crystal's electronic permittivity, and is half way between at 0.4 Å.", "As the Fermi level rises through the gap, the defect's charge goes from +2 to +1, then 0. (+2/+1) lies 0.05 eV above the valence-band top and 2.22 eV below the conduction-band bottom. (+1/0) lies 0.22 eV above the valence-band top and 2.05 eV below the conduction-band bottom. No negative state was found to be stable in the gap.", "Counting from the valence-band top, the study from r²SCAN's energies, in HSE06's gap of 1.7 eV, has (+1/0) at 0.15 eV. That puts (+1/0) 1.59 eV below HSE06's conduction-band bottom. That study's energy at a charge of +1 isn't plain r²SCAN's, whose self-interaction tends to spread a carrier. The trapped hole's energy is taken from its orbital, as calculated in the same structure without that carrier. That study's figures are by VASP.", "At a charge of 0, it has 4 Cd at 2.54 Å, where O had 4 Cd at 2.25 Å. At a charge of +1, with one unpaired electron and 54% of the atoms' spin on one S, it has 4 Cd at 2.59 to 2.63 Å, where O had 4 Cd at 2.25 Å. At a charge of +2, it has 1 O at 1.71 Å, where O had 4 Cd at 2.25 Å (of which 4 Cd are now 2.55 to 3.71 Å away), and lies 1.1 Å off the site, and one O atom has moved 1.4 Å towards the defect's site.", "At a charge of +2, DD-RSH-CAM leaves a force of 1.1 eV/Å, net of any in the perfect cell, on an atom, so that state might gain up to some tenths of an eV by relaxing.", "That near the valence-band top, and at so high a charge, (+2/+1) may not lie in the gap at all, given the error of the correction for the cell's size.", "The charge +1 is stable by only 0.08 eV, which is within this method's error, so it may not be stable at all. In our tests on nine oxides of Zn, Cd or main-group metals, DD-RSH-CAM's gap was always wider than the measured one, by 0.7 eV on average. So this gap may be too wide, and levels may lie nearer one edge or both than is given."]}, "run_times": {"this_property": ["Our DFT code, r²SCAN DFPT permittivity and Born charges with their ground state (10 atoms, 128 k-points, further k-points of its own for the field's response): 92 s on 16 vCPUs (AMD EPYC).", "Our DFT code, RPA@r²SCAN dielectric matrix at one q-point with its ground state (10 atoms, 9 k-points, 966 empty bands, 150 eV screening cutoff): 39 s on 16 vCPUs (AMD EPYC).", "Our DFT code, DD-RSH-CAM single point (10 atoms, 81 k-points): 76 s on 16 vCPUs (AMD EPYC).", "Our DFT code, DD-RSH-CAM's screened stand-in single point with band energies (10 atoms, 81 k-points, bands at 1 k-point): 3.0 min on 16 vCPUs (AMD EPYC).", "Our DFT code, r²SCAN single point (10 atoms, 49 k-points): 9 s on 4 vCPUs (AMD EPYC).", "Our DFT code, HSE06 single point with band energies (10 atoms, 81 k-points, bands at 1 k-point): 65 s on 16 vCPUs (AMD EPYC).", "Our DFT code, r²SCAN single point with band energies (10 atoms, 147 k-points, bands at 4 k-points): 14 s on 4 vCPUs (AMD EPYC).", "Our DFT code, r²SCAN DFPT Γ-point phonons, permittivity and Born charges with their ground state (10 atoms, 128 k-points, further k-points of its own for the field's response): 92 s on 16 vCPUs (AMD EPYC).", "pydefect, finite-size charge corrections, 17 runs: 2 to 4 s each on 4 vCPUs (AMD EPYC), summing to 50 s.", "Our DFT code, DD-RSH-CAM single point of the perfect supercell for the step to the valence-band top (90 atoms, 1 k-point): 4.6 min on 16 vCPUs (Intel Xeon).", "Our DFT code, DD-RSH-CAM single point with band edges for the step to the valence-band top (10 atoms, 72 k-points): 2.1 min on 16 vCPUs (Intel Xeon).", "Its runs, timed or not, include those on the perfect crystal, and the semilocal search for the defect's structures."]}}